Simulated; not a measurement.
{"series": "A metal's adatom takes a ligand from the terrace and desorbs (the metal and its face: Ni on Ni(111); the atoms of that element that it already has: 0; its other ligands, which are O atoms: 0; the atoms of that element on the cell's terrace: 1)", "what_changes": "the element that it takes", "about": "These values are gathered from the members' own records, and the series may have further members that aren't given here. A pair of members is compared in the methods that have both. The methods disagree on it if two put it in opposite orders, each by more than any stated margin, and it's otherwise too close to tell if one is within that margin. Signs are counted likewise. A percentage is null where the mean size is within the margin. Agreement between methods doesn't show that they're right.", "quantities": [{"quantity": "the barrier to the ligand's uptake, from the lowest earlier minimum, in eV", "methods_and_checks": ["Plane-wave PAW DFT on slabs in the DFT code, with no zero-point terms. A learned potential proposed the structures, r²SCAN+rVV10 converged them, and any other method is a single point on those. This sort of step hasn't been checked against measurements. In a related check of 14 measured bonds of H, O, Cl and I atoms to metals, r²SCAN+rVV10 overbound by a mean 12% (28% in the four with a halogen), where RPBE erred by 5%. The methods' agreement is therefore also counted without them. Each member's path starts from just one arrangement. So a difference of several tenths of an eV, or as much as a barrier itself, may only reflect the side from which the ligand comes, or a missed path."], "members": [{"member": "F", "note": "Its own record lists a doubt. The barrier counts from before a move of 2.8 Å to the path's start, whose own saddle wasn't located. ", "r²SCAN+rVV10": 0.23, "rev-vdW-DF2": 0.26, "RPBE": 0.26}, {"member": "Cl", "note": "Its own record lists a doubt. The barrier counts from before a move of 2.8 Å to the path's start, whose own saddle wasn't located. ", "r²SCAN+rVV10": 0.17, "rev-vdW-DF2": 0.2, "RPBE": 0.21}, {"member": "Br", "note": "Its own record lists a doubt.", "r²SCAN+rVV10": 0.13, "rev-vdW-DF2": 0.13, "RPBE": 0.13}, {"member": "I", "note": "Its own record lists a doubt.", "r²SCAN+rVV10": 0.11, "rev-vdW-DF2": 0.11, "RPBE": 0.12}], "agreement": {"margin": 0.03, "rev-vdW-DF2 against r²SCAN+rVV10": {"on_each_member's_sign": {"agree": 4, "disagree": 0}, "on_each_pair's_order": {"agree": 5, "disagree": 0, "too_close_to_tell": 1}, "mean_difference": 0.015, "mean_absolute_difference_as_percent_of_the_mean_size": 9.4, "mean_absolute_difference_in_changes_between_members_as_percent_of_their_mean_size": 30.0}, "RPBE against r²SCAN+rVV10": {"on_each_member's_sign": {"agree": 4, "disagree": 0}, "on_each_pair's_order": {"agree": 5, "disagree": 0, "too_close_to_tell": 1}, "mean_difference": 0.02, "mean_absolute_difference_as_percent_of_the_mean_size": 12.5, "mean_absolute_difference_in_changes_between_members_as_percent_of_their_mean_size": 35.0}}}, {"quantity": "the reaction energy of the ligand's uptake, to the lowest adsorbed product found, in eV", "methods_and_checks": ["Plane-wave PAW DFT on slabs in the DFT code, with no zero-point terms. A learned potential proposed the structures, r²SCAN+rVV10 converged them, and any other method is a single point on those. This sort of step hasn't been checked against measurements. In a related check of 14 measured bonds of H, O, Cl and I atoms to metals, r²SCAN+rVV10 overbound by a mean 12% (28% in the four with a halogen), where RPBE erred by 5%. The methods' agreement is therefore also counted without them."], "members": [{"member": "F", "note": "Its own record lists a doubt.", "r²SCAN+rVV10": -0.12, "rev-vdW-DF2": -0.16, "RPBE": -0.26}, {"member": "Cl", "note": "Its own record lists a doubt.", "r²SCAN+rVV10": 0.0, "rev-vdW-DF2": -0.06, "RPBE": -0.18}, {"member": "Br", "note": "Its own record lists a doubt.", "r²SCAN+rVV10": 0.03, "rev-vdW-DF2": 0.03, "RPBE": -0.01}, {"member": "I", "note": "Its own record lists a doubt.", "r²SCAN+rVV10": -0.05, "rev-vdW-DF2": -0.11, "RPBE": -0.12}], "agreement": {"margin": 0.03, "rev-vdW-DF2 against r²SCAN+rVV10": {"on_each_member's_sign": {"agree": 2, "disagree": 0, "too_close_to_tell": 2}, "on_each_pair's_order": {"agree": 5, "disagree": 0, "too_close_to_tell": 1}, "mean_difference": -0.04, "mean_absolute_difference_as_percent_of_the_mean_size": 80.0, "mean_absolute_difference_in_changes_between_members_as_percent_of_their_mean_size": 40.0}, "RPBE against r²SCAN+rVV10": {"on_each_member's_sign": {"agree": 2, "disagree": 0, "too_close_to_tell": 2}, "on_each_pair's_order": {"agree": 4, "disagree": 1, "too_close_to_tell": 1}, "mean_difference": -0.107, "mean_absolute_difference_as_percent_of_the_mean_size": 215.0, "mean_absolute_difference_in_changes_between_members_as_percent_of_their_mean_size": 98.0}}}, {"quantity": "the desorption energy of the lowest adsorbed product found, in eV", "methods_and_checks": ["Plane-wave PAW DFT on slabs in the DFT code, with no zero-point terms. A learned potential proposed the structures, r²SCAN+rVV10 converged them, and any other method is a single point on those. This sort of step hasn't been checked against measurements. In a related check of 14 measured bonds of H, O, Cl and I atoms to metals, r²SCAN+rVV10 overbound by a mean 12% (28% in the four with a halogen), where RPBE erred by 5%. The methods' agreement is therefore also counted without them."], "members": [{"member": "F", "note": "Its own record lists a doubt.", "r²SCAN+rVV10": 3.56, "rev-vdW-DF2": 3.16, "RPBE": 2.43}, {"member": "Cl", "note": "Its own record lists a doubt.", "r²SCAN+rVV10": 3.63, "rev-vdW-DF2": 3.41, "RPBE": 2.51}, {"member": "Br", "note": "Its own record lists a doubt.", "r²SCAN+rVV10": 3.66, "rev-vdW-DF2": 3.42, "RPBE": 2.41}, {"member": "I", "note": "Its own record lists a doubt.", "r²SCAN+rVV10": 3.9, "rev-vdW-DF2": 3.76, "RPBE": 2.66}], "agreement": {"margin": 0.03, "all methods but RPBE": {"on_each_member's_sign": {"agree": 4, "disagree": 0}, "on_each_pair's_order": {"agree": 5, "disagree": 0, "too_close_to_tell": 1}}, "all methods": {"on_each_member's_sign": {"agree": 4, "disagree": 0}, "on_each_pair's_order": {"agree": 4, "disagree": 0, "too_close_to_tell": 2}}, "rev-vdW-DF2 against r²SCAN+rVV10": {"on_each_member's_sign": {"agree": 4, "disagree": 0}, "on_each_pair's_order": {"agree": 5, "disagree": 0, "too_close_to_tell": 1}, "mean_difference": -0.25, "mean_absolute_difference_as_percent_of_the_mean_size": 6.8, "mean_absolute_difference_in_changes_between_members_as_percent_of_their_mean_size": 76.2}, "RPBE against r²SCAN+rVV10": {"on_each_member's_sign": {"agree": 4, "disagree": 0}, "on_each_pair's_order": {"agree": 4, "disagree": 0, "too_close_to_tell": 2}, "mean_difference": -1.19, "mean_absolute_difference_as_percent_of_the_mean_size": 32.1, "mean_absolute_difference_in_changes_between_members_as_percent_of_their_mean_size": 47.6}}}, {"quantity": "the reaction energy, to the product in the gas, in eV", "methods_and_checks": ["Plane-wave PAW DFT on slabs in the DFT code, with no zero-point terms. A learned potential proposed the structures, r²SCAN+rVV10 converged them, and any other method is a single point on those. This sort of step hasn't been checked against measurements. In a related check of 14 measured bonds of H, O, Cl and I atoms to metals, r²SCAN+rVV10 overbound by a mean 12% (28% in the four with a halogen), where RPBE erred by 5%. The methods' agreement is therefore also counted without them."], "members": [{"member": "F", "note": "Its own record lists a doubt.", "r²SCAN+rVV10": 3.44, "rev-vdW-DF2": 3.0, "RPBE": 2.17}, {"member": "Cl", "note": "Its own record lists a doubt.", "r²SCAN+rVV10": 3.62, "rev-vdW-DF2": 3.35, "RPBE": 2.33}, {"member": "Br", "note": "Its own record lists a doubt.", "r²SCAN+rVV10": 3.69, "rev-vdW-DF2": 3.45, "RPBE": 2.41}, {"member": "I", "note": "Its own record lists a doubt.", "r²SCAN+rVV10": 3.85, "rev-vdW-DF2": 3.65, "RPBE": 2.54}], "agreement": {"margin": 0.03, "all methods but RPBE": {"on_each_member's_sign": {"agree": 4, "disagree": 0}, "on_each_pair's_order": {"agree": 6, "disagree": 0}}, "all methods": {"on_each_member's_sign": {"agree": 4, "disagree": 0}, "on_each_pair's_order": {"agree": 6, "disagree": 0}}, "rev-vdW-DF2 against r²SCAN+rVV10": {"on_each_member's_sign": {"agree": 4, "disagree": 0}, "on_each_pair's_order": {"agree": 6, "disagree": 0}, "mean_difference": -0.287, "mean_absolute_difference_as_percent_of_the_mean_size": 7.9, "mean_absolute_difference_in_changes_between_members_as_percent_of_their_mean_size": 57.7}, "RPBE against r²SCAN+rVV10": {"on_each_member's_sign": {"agree": 4, "disagree": 0}, "on_each_pair's_order": {"agree": 6, "disagree": 0}, "mean_difference": -1.29, "mean_absolute_difference_as_percent_of_the_mean_size": 35.3, "mean_absolute_difference_in_changes_between_members_as_percent_of_their_mean_size": 10.0}}}]}